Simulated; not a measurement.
{"formula": "CsAl(SO4)2", "space_group": "P-3m1", "property": "Seebeck coefficient against doping and temperature", "of": {"carriers": "holes"}, "method": {"name": "Boltzmann equation at a constant relaxation time, on HSE06's bands with spin–orbit coupling, as our own script fitted them to its levels and r²SCAN's", "program": "The DFT code and BoltzTraP2 26.3.1", "known_error": "In our only tests with gaps over 1 eV in r²SCAN, on three oxides and TiCoSb, whose gaps reach 2.2 eV, it fell short of all 14 measured coefficients, typically by a third. Our checks add no k-points between the lines that a note describes, so a value can occasionally be off by several times what they show, above all where many bands cross near an edge, as in a supercell."}, "notes": ["Each mass is that of one parabolic band with as many holes and the same conductivity or Seebeck coefficient.", "The values without an axis are for grains of all orientations side by side.", "While one sign of carrier conducts, the coefficient depends on how the relaxation time changes with energy, and not on its length. The second set of values has scattering in proportion to the density of states, which in doped crystals missed measurements by more, nearly always falling short, and sometimes had the wrong sign.", "Doping only moves the Fermi level in the static crystal's bands, which is crude at 10²¹ per cm³. Phonon drag and polarons are left out, and whether the crystal can be so doped or so heated isn't calculated.", "The remaining notes are on the crystal's structure and ground state.", "The gap in r²SCAN is typically 20 to 30% too narrow, by our tests."], "caution": "Some of these results are doubtful; see the notes after them.", "values": {"net_doping_per_cm3": [1e+18, 1e+19, 1e+20, 1e+21], "seebeck_coefficient_microvolt_per_K": {"300 K": [798, 600, 402, 207], "600 K": [843, 644, 446, 246], "900 K": [861, 663, 464, 264]}, "seebeck_coefficient_with_scattering_by_density_of_states_microvolt_per_K": {"300 K": [732, 534, 339, 174], "600 K": [838, 640, 442, 249], "900 K": [868, 670, 472, 274]}, "seebeck_coefficient_by_axis_microvolt_per_K": {"a": {"300 K": [799, 600, 403, 209], "600 K": [846, 648, 449, 249], "900 K": [864, 666, 467, 267]}, "c": {"300 K": [791, 592, 393, 188], "600 K": [811, 612, 413, 210], "900 K": [826, 627, 428, 226]}}, "conductivity_over_relaxation_time_1e18_per_ohm_m_s": {"300 K": [0.0072, 0.072, 0.72, 6.8], "600 K": [0.0058, 0.058, 0.57, 5.6], "900 K": [0.0049, 0.049, 0.48, 4.7]}, "conductivity_over_relaxation_time_by_axis_1e18_per_ohm_m_s": {"a": {"300 K": [0.0097, 0.097, 0.96, 9.2], "600 K": [0.0079, 0.079, 0.79, 7.6], "900 K": [0.0067, 0.067, 0.67, 6.6]}, "c": {"300 K": [0.0022, 0.022, 0.22, 2.1], "600 K": [0.0015, 0.015, 0.15, 1.4], "900 K": [0.0011, 0.011, 0.11, 1.0]}}, "fermi_level_below_the_valence_band_top_eV": {"300 K": [-0.17, -0.11, -0.05, 0.01], "600 K": [-0.4, -0.29, -0.17, -0.04], "900 K": [-0.65, -0.47, -0.29, -0.1]}, "conductivity_mass_in_electron_masses": {"300 K": [3.9, 3.9, 3.9, 4.1], "600 K": [4.9, 4.9, 4.9, 5.1], "900 K": [5.8, 5.8, 5.8, 6.0]}, "seebeck_mass_in_electron_masses": {"300 K": [11, 11, 11, 10], "600 K": [7.5, 7.5, 7.4, 7.1], "900 K": [5.7, 5.7, 5.7, 5.5]}, "highest_power_factor_over_relaxation_time_1e10_W_per_m_K2_s": {"300 K": 29, "600 K": 34, "900 K": 33}, "doping_at_that_power_factor_per_cm3": {"300 K": 1e+21, "600 K": 1e+21, "900 K": 1e+21}, "seebeck_coefficient_at_that_power_factor_microvolt_per_K": {"300 K": 207, "600 K": 246, "900 K": 264}, "gap_of_these_bands_eV": 7.56}, "structure": {"cell": {"a": 5.01, "c": 8.535}, "sites": [["Cs", "1a", 0, 0, 0], ["Al", "1b", 0, 0, 0.5], ["S", "2d", "1/3", "2/3", 0.3111], ["O", "2d", "1/3", "2/3", 0.1412], ["O", "6i", 0.1731, 0.8269, 0.3687]], "relaxed_in": "r²SCAN", "starting_structure": "a calculated one from the Materials Cloud three-dimensional crystals database, as copied in the data set Massive Atomic Diversity"}, "ground_state": {"method": "r²SCAN", "program": "dft", "energy_above_hull_meV_per_atom": 31, "magnetic_order": "none"}, "notes_on_the_results": {"notes": ["The bands are r²SCAN's, corrected by a fit to HSE06's own levels at 43 k-points. Near the edges the fit misses a point that is left out of it by about 1 meV, on average.", "The bands have a gap of 7.56 eV, against a gap of 6.40 eV in r²SCAN with spin–orbit coupling.", "Within 0.3 eV of their top, the valence bands have maxima at Γ (one valley), at A (one valley, 0.02 eV lower) and at A (one valley, 0.04 eV lower). Valleys with a barrier of under 15 meV between them count as one. Where two bands cross, the interpolation can make the crossing look like a valley.", "The sums count the calculated bands' states within 1.2 eV of the band edges, with BoltzTraP2's limit on the Fermi function's argument (fd._FD_XMAX) set to 60. For the second set, our script finds the mean squared velocity at each energy in bins of 0.005 meV, on up to eight randomly shifted k-meshes.", "BoltzTraP2 interpolated the bands from 320 k-points that symmetry leaves distinct, and misses further points near the edges by about 1 meV. The crystal's lattice planes lie up to 8.5 Å apart, so each k-point near a band edge was put on a line of 12 across the zone, at right angles to those planes. As a check, the sums were repeated with lines of half as many, and with a Fourier series that is smoother from one line to the next, each time with other random shifts. That changes the given tables of Seebeck coefficients and conductivities by 2% or less, with a coefficient's size taken as at least 86 μV/K and at most 500.", "The highest power factor is sought among the dopings of 10¹⁷ to 10²¹ per cm³ that give the coefficient the carriers' own sign, and leave the Fermi level within 0.5 eV of the gap. At 300, 600 and 900 K it is still rising at one of those limits.", "The remaining notes are on the crystal's structure and ground state.", "The crystal lies 31 meV per atom above another structure of this formula, one from OQMD in space group P-3."]}, "run_times": {"this_property": ["r²SCAN+SOC single point with band energies, 5 runs (12 atoms, 75 k-points): from 6 s (bands at 7 k-points) to 21 s (bands at 96 k-points) on 16 vCPUs (AMD EPYC), summing to 55 s.", "Gaussian-process model of a hybrid's correction to the bands, 3 runs: 2 s each on 4 vCPUs (AMD EPYC), summing to 6 s.", "HSE06+SOC single point with band energies, 2 runs (12 atoms, 36 k-points, light settings): 78 s (bands at 16 k-points) and 84 s (bands at 20 k-points) on 16 vCPUs (AMD EPYC).", "r²SCAN+SOC single point with band energies, 2 runs (12 atoms, 75 k-points, bands at 106 k-points): 17 s each on 16 vCPUs (Intel Xeon).", "BoltzTraP2, band interpolation and Boltzmann transport, 3 runs (12 atoms, 8 bands): from 28 s (194 irreducible k-points) to 46 s (320 irreducible k-points) on 4 vCPUs (AMD EPYC), summing to 2.0 min.", "BoltzTraP2, band interpolation and search for valleys (12 atoms, 8 bands, 114 irreducible k-points): 4 s on 4 vCPUs (AMD EPYC).", "Together these used 76 vCPU-minutes."]}}